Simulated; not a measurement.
{"formula": "NbWB", "space_group": "Cmcm", "property": "orbital make-up of the electronic states", "method": {"name": "r²SCAN, with Löwdin's projections of the states", "program": "our DFT code", "known_error": "In our tests on 61 crystals, our DFT code and VASP agreed within 0.05 eV on a centre and 1 point on a share nine times in ten, but another choice of orbitals often changes a share by 10 to 60% of itself, and typically moves a centre by 0.1 eV, or by 0.3 for an early metal's d and 0.7 for a metal's p."}, "notes": ["Our DFT code projects the states on free atoms' orbitals, made orthogonal by Löwdin's method, and our own script averages over energy, so counts and shares are approximate.", "A shell's centre is the mean energy of the middle 80% of its filled states, over all its element's atoms, and its marks are the means around their 10% and 90% points. Its count includes its share of the bonds, so a formally empty shell has one too.", "Energies are from the Fermi level, and states are counted down to −17 eV. A shell may have gaps between its marks, so its centre is a mean and needn't be a level. Weight in a distant band can pull a mark far out, and the centre too.", "Densities of states are of both spins, and are converged to about 5%, except beside narrow peaks and in dips. Those at the Fermi level are averaged over about 0.1 eV, so beside a steep edge they take in its tail.", "The rest of the states lies in shells that aren't named, such as most elements' outer s, or in no orbital, as between the atoms. Most metals' empty p shells aren't projected on, so their neighbours' counts and shares take in part of that weight.", "These states are calculated without spin–orbit coupling, which would split W 5d."], "structure": {"cell": {"a": 3.261, "b": 14.948, "c": 3.178}, "sites": [["Nb", "4c", 0, 0.086, 0.25], ["W", "4c", 0, 0.2995, 0.25], ["B", "4c", 0, 0.4656, 0.25]], "relaxed_in": "r²SCAN", "starting_structure": "a calculated one from the Alexandria database"}, "values": {"filled_shells": {"Nb 4d": {"electrons_per_atom": 4.2, "centre_eV": -3.27, "lower_mark_eV": -7.1, "upper_mark_eV": -1.0}, "W 5d": {"electrons_per_atom": 4.8, "centre_eV": -2.85, "lower_mark_eV": -5.0, "upper_mark_eV": -1.1}, "B 2p": {"electrons_per_atom": 2.5, "centre_eV": -4.5, "lower_mark_eV": -8.4, "upper_mark_eV": -1.9}}, "states_at_the_fermi_level_per_eV_per_atom": 0.3, "mean_states_per_eV_per_atom_in_ranges_from_the_fermi_level": {"−1.5 to 0 eV": 0.4, "−0.3 to 0 eV": 0.25, "0 to 0.3 eV": 0.32, "0 to 1.5 eV": 0.41}, "shares_at_the_fermi_level_percent": {"Nb 4d": 46, "W 5d": 43, "B 2p": 7, "the rest": 4}, "states_at_the_fermi_level_per_eV_per_atom_of_its_element": {"Nb 4d": 0.41, "W 5d": 0.39, "B 2p": 0.061}}, "ground_state": {"method": "r²SCAN", "program": "our DFT code", "energy_above_hull_meV_per_atom": 18, "magnetic_order": "none"}, "notes_on_the_results": {"notes": ["Within 1.5 eV of the Fermi level the density of states, per eV and atom and averaged over about 0.1 eV, is highest (0.72) at the lower end of that range. Within 1.5 eV of the Fermi level it is lowest (0.16) at −0.40 eV."]}, "run_times": {"this_property": ["Our DFT code, r²SCAN single point with density of states (6 atoms, 11×11×11 k-mesh, 21×21×21 k-mesh for the density of states): 20 s on 16 vCPUs (AMD EPYC)."]}}